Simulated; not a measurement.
{"subject": "ZnTe with Br on 1.56% of the Te sites (2.8×10²⁰ cm⁻³)", "series": ["Dopants on 1.56% of the Te sites of ZnTe (2.8×10²⁰ cm⁻³)", "Br on Te in ZnTe"], "host": {"name": "ZnTe", "space_group": "F-43m", "conventional_vectors_ang": {"a": [6.081, 0.0, 0.0], "b": [0.0, 6.081, 0.0], "c": [0.0, 0.0, 6.081]}, "about": "Its lattice was relaxed beforehand in our DFT code, with r²SCAN+rVV10.", "conduction_edge_at": "Γ", "valence_edge_at": "Γ"}, "cell": {"about": "One neutral dopant in a periodic cell with the undoped lattice, so the dopants form an ordered array, all of them substitutional, with no pairs, clusters or compensating defects. It doesn't show whether so much can be dissolved, or how much of it would be active in a real sample. In particular, one neutral dopant can't form a negative DX centre by taking another's electron.", "formula": "Zn64Te63Br", "nearest_dopants_apart_ang": 17.2, "vectors_ang": [[0.0, 12.163, 12.163], [12.163, 0.0, 12.163], [12.163, 12.163, 0.0]]}, "structure": {"method": "r²SCAN in VASP 6.6.1 (our patched build), on a k-mesh of 3×3×3, through Γ, with our own optimiser. PBEsol first relaxed 6 starts with no symmetry in a cell of 64 atoms: the dopant on its site, with its neighbours moved out or in, with a bond broken in either of two ways, and shaken. r²SCAN then relaxed the lowest few there, each with the symmetry that it nearly had, and the best once more with no symmetry and a bond stretched. The lowest, and up to three others that might be lower at this concentration, were then relaxed in this cell. A form with less symmetry is taken only if it's lower by about 0.03 eV. In r²SCAN, a dopant whose valence differs from the replaced atom's began with a moment, and unless one is given lost it, or was lower without it. A hybrid's own relaxation, which wasn't run, might trap a carrier that this leaves free.", "site": "Te site, beside 4 Zn", "point_group": "-43m", "keeps_the_site's_symmetry": true, "dopant's_move_ang": 0.0, "bonds_ang": ["Zn 2.717", "Zn 2.717", "Zn 2.717", "Zn 2.717"], "the_replaced_atom's_bonds_ang": ["Zn 2.633", "Zn 2.633", "Zn 2.633", "Zn 2.633"], "atoms_near_the_dopant_ang": ["Br 0.000 0.000 0.000", "Zn -1.569 1.569 1.569", "Zn 1.569 -1.569 1.569", "Zn -1.569 -1.569 -1.569", "Zn 1.569 1.569 -1.569"]}, "lattice_strain": {"no_result": "It's left out, as this cell's k-mesh is too coarse. "}, "bands": {"method": "Each method is a self-consistent run in VASP 6.6.1 (our patched build) on the structure above, with a Gaussian smearing of 0.08 eV and no spin–orbit coupling. Our own script unfolds its orbitals by projecting them on the host's Bloch states. A doped cell's band edge is where most of the weight of the host's edge state has gone, so the dopant's own states may lie in the gap beyond it. Where the dopant splits degenerate states, an edge or valley is the mean of those that fold onto one k-point of the cell. Changes are from the same cell with no dopant, and an edge's own shift is against the mean potential at the cores of the host's atoms beyond the dopant's neighbours. A share on an atom is that of the weight within all the atoms' spheres. Carriers count as free where over half of their orbital (or 35%, if that gives a whole number of them) lies on the host's few states nearest the edge, or nearly all on its nearest dozen, and the edge itself holds some. Two filled orbitals that share one such state evenly count as one. The plane waves reach 430 eV, with the PAW files Br_GW, Te_GW and Zn_GW. The undoped host's Fermi surface for that many carriers comes from fine k-meshes of its primitive cell, in the same method, at 0 K, and gives the rigid bands' values. The unfolded band's shift and slope at 4 pairs of k-points then give the values with the dopant, and those with the same carriers in a uniform background in its place. Those points lie away from the array's Bragg planes, on HSE06's surface for the nearest of 0.5, 1, 2 or 3 carriers in the cell. An ordered array also slows an orbital just by mixing in the host's states that it folds nearby, as a random alloy wouldn't. So the slope is divided by that which the same mixture of up to 14 of the nearest would have in the rigid bands. The Fermi level and the edges keep the array's repulsion between those states, except among nearly level ones, whose mean is taken. The optical mass is ne²/ε₀ωp², with ωp unscreened, so a measured plasma edge lies lower by about √ε∞. It has no enhancement by phonons. None of these functionals has the carriers' dynamical screening, which narrows a real doped crystal's gap, and only the hybrid has part of their exchange. The absorption edge is the lowest vertical transition that the carriers don't block, whether or not it's allowed, with no excitons or band tails. The band that holds no carriers is taken to shift as its edge does.", "known_error": "The masses missed our check against measured plasma energies: for 10 pairs of host and dopant, HSE06's median error was 32%, and the meta-GGAs' 19 to 34%. In HSE06, Mo in In₂O₃ got no mass, and counts as a miss. P in Ge was within 1%, Sn in In₂O₃ about 10% too light, C in GaAs 45% too heavy, and Nb in SrTiO₃ 65% too light. Two labs' masses for Al in ZnO themselves differ by a factor of 1.8. The rise of the absorption edge, or of the Fermi level over the valence edge, missed our check: for 10 donors in oxides and GaN, HSE06's was always above the measured one, by a median of 0.24 eV, or 82%, and the meta-GGAs' by 0.23 to 0.29 eV. It had the right order in 39 of the 41 pairs of one lab's samples that differ by over 0.05 eV. The gap's narrowing by carriers missed our check: for Si in β-Ga₂O₃ and Zn in GaAs, HSE06 gave only about 12% of that inferred from measurements, and the meta-GGAs about 5%. In our tests on F in ZnO and Al in Si, a cutoff of 620 eV with finer grids moved the meta-GGAs' change of gap, Fermi level and mass by at most 1%. For Al in 54 atoms of Si, a finer k-mesh moved HSE06's by 3%, 1% and under 1%. The array's shape matters. For 147 dopants in two shapes of cell, scaled to one concentration, r²SCAN's change of gap differed by a median of 0.012 eV (28% of it), and for one in ten by over 0.04 eV, or more than its own size. Between two shapes of cell, for 120 donors and acceptors in r²SCAN, the dopant's effect on the Fermi level differed by a median of 0.006 eV (2% of its depth), and for one in ten by over 0.04 eV (9%). Its effect on the mass differed by under 4% of the mass for nine in ten. ", "r²SCAN, a meta-GGA": {"k_mesh": "3×3×3, through Γ", "spin": "It was run without spin.", "outcome": "Each dopant gives 1 free electron to the host's conduction band, or 2.8×10²⁰ cm⁻³.", "undoped_gap_eV": 1.861, "gap_change_eV": -0.109, "conduction_edge": {"shift_eV": -0.139, "weight_kept_percent": 76, "on_the_dopant_percent": 2.5, "split_between": [{"shift_eV": -0.139, "weight_percent": 76}, {"shift_eV": 0.189, "weight_percent": 21}]}, "valence_edge": {"shift_eV": -0.03, "weight_kept_percent": 97, "on_the_dopant_percent": 0.2}, "next_valleys": [{"band": "conduction", "at": "L", "from_the_edge_when_undoped_eV": 0.355, "change_eV": 0.104}], "free_electrons": {"with_the_dopant": {"fermi_level_above_the_conduction_edge_eV": 0.583, "fermi_level_above_the_valence_edge_eV": 2.335, "absorption_edge's_rise_eV": 0.506, "optical_mass_in_electron_masses": 0.233, "unscreened_plasma_energy_eV": 1.28}, "undoped_in_a_uniform_background": {"gap_change_eV": -0.004, "fermi_level_above_the_conduction_edge_eV": 0.485, "absorption_edge's_rise_eV": 0.513, "optical_mass_in_electron_masses": 0.23, "unscreened_plasma_energy_eV": 1.29}, "undoped_with_rigid_bands": {"fermi_level_above_the_conduction_edge_eV": 0.485, "absorption_edge's_rise_eV": 0.517, "optical_mass_in_electron_masses": 0.23, "unscreened_plasma_energy_eV": 1.29, "states_at_the_fermi_level_per_eV_cm3": 2.6e+21}, "rigid_bands'_change_with_spin_orbit_coupling": {"fermi_level's_depth_eV": -0.003, "optical_mass_percent": 1}}, "band_at_the_fermi_surface": {"slope_over_the_undoped_band's": 0.99, "at_each_pair_of_k_points": [0.99, 0.98, 0.98, 0.99], "with_only_the_seven_nearest_put_down_to_the_array": 0.99, "with_the_array's_own_slowing": 0.99, "weight_kept_percent": 97, "on_the_dopant_percent": 1.1, "mostly_in_its_shell": "s", "on_the_replaced_atom_when_undoped_percent": 0.7}, "notes": ["The dopant's effect on the Fermi level's depth is uncertain. Against the uniform background it's +0.10 eV by the sampled k-points, but +0.03 eV by the two cells' own k-meshes, of a depth of 0.58 eV."]}, "TASK, a meta-GGA made for band gaps": {"k_mesh": "3×3×3, through Γ", "spin": "It was run without spin.", "outcome": "Each dopant gives 1 free electron to the host's conduction band, or 2.8×10²⁰ cm⁻³.", "undoped_gap_eV": 2.624, "gap_change_eV": -0.133, "conduction_edge": {"shift_eV": -0.167, "weight_kept_percent": 66, "on_the_dopant_percent": 3.1, "split_between": [{"shift_eV": -0.167, "weight_percent": 66}, {"shift_eV": 0.119, "weight_percent": 30}]}, "valence_edge": {"shift_eV": -0.033, "weight_kept_percent": 97, "on_the_dopant_percent": 0.2}, "next_valleys": [{"band": "conduction", "at": "L", "from_the_edge_when_undoped_eV": 0.262, "change_eV": 0.132}], "free_electrons": {"with_the_dopant": {"fermi_level_above_the_conduction_edge_eV": 0.508, "fermi_level_above_the_valence_edge_eV": 2.999, "absorption_edge's_rise_eV": 0.407, "optical_mass_in_electron_masses": 0.252, "unscreened_plasma_energy_eV": 1.23}, "undoped_in_a_uniform_background": {"gap_change_eV": -0.006, "fermi_level_above_the_conduction_edge_eV": 0.389, "absorption_edge's_rise_eV": 0.414, "optical_mass_in_electron_masses": 0.249, "unscreened_plasma_energy_eV": 1.24}, "undoped_with_rigid_bands": {"fermi_level_above_the_conduction_edge_eV": 0.389, "absorption_edge's_rise_eV": 0.42, "optical_mass_in_electron_masses": 0.249, "unscreened_plasma_energy_eV": 1.24, "states_at_the_fermi_level_per_eV_cm3": 2.8e+21}}, "band_at_the_fermi_surface": {"slope_over_the_undoped_band's": 0.99, "at_each_pair_of_k_points": [0.98, 0.98, 0.98, 1.0], "with_only_the_seven_nearest_put_down_to_the_array": 0.99, "with_the_array's_own_slowing": 0.99, "weight_kept_percent": 97, "on_the_dopant_percent": 1.1, "mostly_in_its_shell": "s", "on_the_replaced_atom_when_undoped_percent": 0.7}, "notes": ["The dopant's effect on the Fermi level's depth is uncertain. Against the uniform background it's +0.12 eV by the sampled k-points, but +0.05 eV by the two cells' own k-meshes, of a depth of 0.51 eV."]}, "LAK, a meta-GGA made for gaps and bonding": {"k_mesh": "3×3×3, through Γ", "spin": "It was run without spin.", "outcome": "Each dopant gives 1 free electron to the host's conduction band, or 2.8×10²⁰ cm⁻³.", "undoped_gap_eV": 2.135, "gap_change_eV": -0.146, "conduction_edge": {"shift_eV": -0.175, "weight_kept_percent": 62, "on_the_dopant_percent": 3.4, "split_between": [{"shift_eV": -0.175, "weight_percent": 62}, {"shift_eV": 0.114, "weight_percent": 34}]}, "valence_edge": {"shift_eV": -0.029, "weight_kept_percent": 97, "on_the_dopant_percent": 0.2}, "next_valleys": [{"band": "conduction", "at": "L", "from_the_edge_when_undoped_eV": 0.255, "change_eV": 0.148}], "free_electrons": {"with_the_dopant": {"fermi_level_above_the_conduction_edge_eV": 0.53, "fermi_level_above_the_valence_edge_eV": 2.518, "absorption_edge's_rise_eV": 0.411, "optical_mass_in_electron_masses": 0.236, "unscreened_plasma_energy_eV": 1.27}, "undoped_in_a_uniform_background": {"gap_change_eV": -0.003, "fermi_level_above_the_conduction_edge_eV": 0.395, "absorption_edge's_rise_eV": 0.419, "optical_mass_in_electron_masses": 0.232, "unscreened_plasma_energy_eV": 1.28}, "undoped_with_rigid_bands": {"fermi_level_above_the_conduction_edge_eV": 0.395, "absorption_edge's_rise_eV": 0.422, "optical_mass_in_electron_masses": 0.232, "unscreened_plasma_energy_eV": 1.28, "states_at_the_fermi_level_per_eV_cm3": 2.6e+21}}, "band_at_the_fermi_surface": {"slope_over_the_undoped_band's": 0.98, "at_each_pair_of_k_points": [0.99, 0.99, 0.99, 0.97], "with_only_the_seven_nearest_put_down_to_the_array": 0.98, "with_the_array's_own_slowing": 0.98, "weight_kept_percent": 96, "on_the_dopant_percent": 1.0, "mostly_in_its_shell": "s", "on_the_replaced_atom_when_undoped_percent": 0.7}, "notes": ["The dopant's effect on the Fermi level's depth is uncertain. Against the uniform background it's +0.13 eV by the sampled k-points, but +0.05 eV by the two cells' own k-meshes, of a depth of 0.53 eV."]}, "no_result": {"HSE06": "It wasn't run in this cell."}, "agreement": "The methods agree on the number of free carriers. At the undoped lattice the gap narrows in r²SCAN, TASK and LAK. Against the rigid bands', the optical mass changes by no more than 8% in r²SCAN, TASK and LAK."}, "run_times": ["PBEsol relaxation of a doped cell in VASP, 6 runs (64 atoms): 232 to 689 s each on 16 vCPUs (AMD EPYC, Intel Xeon).", "r²SCAN relaxation of a doped cell in VASP, 3 runs (64 to 128 atoms): 1,181 to 6,863 s each on 32 vCPUs (AMD EPYC, Intel Xeon).", "r²SCAN bands of the doped cell in VASP (128 atoms): 4,309 s on 32 vCPUs (Intel Xeon).", "r²SCAN bands of the undoped cell in VASP (128 atoms): 5,258 s on 32 vCPUs (AMD EPYC).", "r²SCAN bands of the undoped cell with carriers in a uniform background in VASP (128 atoms): 2,907 s on 32 vCPUs (AMD EPYC).", "TASK bands of the doped cell in VASP (128 atoms): 12,700 s on 32 vCPUs (AMD EPYC).", "TASK bands of the undoped cell in VASP (128 atoms): 9,992 s on 32 vCPUs (Intel Xeon).", "TASK bands of the undoped cell with carriers in a uniform background in VASP (128 atoms): 18,402 s on 32 vCPUs (AMD EPYC).", "LAK bands of the doped cell in VASP (128 atoms): 8,767 s on 32 vCPUs (Intel Xeon).", "LAK bands of the undoped cell in VASP (128 atoms): 4,980 s on 32 vCPUs (AMD EPYC).", "LAK bands of the undoped cell with carriers in a uniform background in VASP (128 atoms): 4,039 s on 32 vCPUs (Intel Xeon).", "r²SCAN stress of the doped cell in VASP (128 atoms): 7,721 s on 60 vCPUs (Intel Xeon).", "r²SCAN stress of the undoped cell in VASP (128 atoms): 4,585 s on 60 vCPUs (Intel Xeon)."]}